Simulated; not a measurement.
{"formula": "C11H10N2O5S", "space_group": "P-1", "property": "Bader charges", "method": {"name": "r²SCAN+rVV10, with Bader's analysis of the density", "program": "our DFT code", "known_error": "In our tests on over 100 crystals, our DFT code's and VASP's mean charges of an element differed by 0.01 e in the median, and by about 0.3 e at most, in perchlorates, where our DFT code's match a calculation with all the electrons."}, "notes": ["Sites are numbered by element in the order of the structure's list, and are given only where an element's atoms differ by 0.05 e or more.", "A Bader charge is not an oxidation state: in a salt it's usually smaller, and in an alloy it also counts how the atoms share the space.", "Our own script averages the atoms' charges, and gives any maximum of the density on a bond between two like atoms of a non-metal or metalloid to those atoms.", "The remaining notes are on the crystal's structure and ground state.", "In a crystal of molecules, the gap in r²SCAN+rVV10 was typically 35 to 45% narrower than by G₀W₀ in our tests."], "values": {"mean_charges_e": {"C": 0.38, "H": 0.09, "O": -1.27, "N": -1.31, "S": 3.85}, "charges_of_unlike_sites_e": {"C1": -0.01, "C2": 0.32, "C3": -0.02, "C4": 0.01, "C5": 1.14, "C6": 0.35, "C7": 0.34, "C8": -0.02, "C9": -0.02, "C10": 1.68, "C11": 0.43, "H1": 0.11, "H2": 0.09, "H3": 0.18, "H4": 0.08, "H5": 0.08, "H6": 0.11, "H7": 0.05, "H8": 0.09, "H9": 0.07, "H10": 0.07, "O1": -1.22, "O2": -1.24, "O3": -1.16, "O4": -1.37, "O5": -1.37, "N1": -1.2, "N2": -1.42}, "mean_basin_volumes_Å3": {"C": 9.1, "H": 6.2, "O": 17.0, "N": 14.1, "S": 4.1}}, "structure": {"cell": {"a": 6.715, "b": 9.421, "c": 9.528, "alpha": 80.79, "beta": 73.76, "gamma": 87.8}, "sites": [["C", "2i", 0.0118, 0.4024, 0.2049], ["C", "2i", 0.0123, 0.742, 0.8377], ["C", "2i", 0.0722, 0.6719, 0.2769], ["C", "2i", 0.0942, 0.414, 0.6362], ["C", "2i", 0.1008, 0.9361, 0.6463], ["C", "2i", 0.1223, 0.5461, 0.6741], ["C", "2i", 0.1711, 0.1526, 0.1733], ["C", "2i", 0.1763, 0.4916, 0.1183], ["C", "2i", 0.2067, 0.6249, 0.1533], ["C", "2i", 0.2536, 0.0889, 0.0314], ["C", "2i", 0.4127, 0.1608, 0.7764], ["H", "2i", 0.0377, 0.7283, 0.9473], ["H", "2i", 0.0956, 0.7766, 0.3035], ["H", "2i", 0.2018, 0.9983, 0.5485], ["H", "2i", 0.2028, 0.3801, 0.5401], ["H", "2i", 0.2814, 0.455, 0.0221], ["H", "2i", 0.3, 0.2119, 0.1861], ["H", "2i", 0.2854, 0.1222, 0.7426], ["H", "2i", 0.3337, 0.693, 0.0835], ["H", "2i", 0.4748, 0.2608, 0.7066], ["H", "2i", 0.466, 0.9198, 0.2275], ["O", "2i", 0.2465, 0.9645, 0.0168], ["O", "2i", 0.2957, 0.6274, 0.5804], ["O", "2i", 0.3352, 0.1963, 0.9233], ["O", "2i", 0.4529, 0.6539, 0.7789], ["O", "2i", 0.4696, 0.1737, 0.4567], ["N", "2i", 0.0928, 0.0446, 0.3036], ["N", "2i", 0.1859, 0.8267, 0.7298], ["S", "2i", 0.3899, 0.7352, 0.6592]], "relaxed_in": "r²SCAN+rVV10", "starting_structure": "a measured one from the Crystallography Open Database"}, "ground_state": {"method": "r²SCAN+rVV10", "program": "our DFT code", "energy_above_hull_meV_per_atom": 301, "magnetic_order": "none"}, "notes_on_the_results": {"notes": ["The basins leave out 2% of the cell, where the density is under 0.001 electrons per bohr³."]}, "run_times": {"this_property": ["Our DFT code, r²SCAN+rVV10 single point with Bader charges (58 atoms, 80 k-points): 37 s on 16 vCPUs (AMD EPYC)."]}}